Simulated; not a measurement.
{"formula": "Gd3(BO3)S3", "space_group": "P-1", "property": "electric field gradients and quadrupole couplings", "method": {"name": "r²SCAN", "program": "dft", "known_error": "In our tests on 74 crystals, none a known magnet or with a U, 83 quadrupole couplings lay typically 10% from the measured ones, but small ones can be far off, and in four salts with nearly degenerate d orbitals Fe's Mössbauer splittings were mostly 1.6 to 3 times too large."}, "notes": ["The gradients are for atoms at rest. Vzz is the tensor's principal value of largest size. A coupling is the size of eQVzz/h, for the isotope's tabulated quadrupole moment Q (Stone, IAEA, INDC(NDS)-0833, 2021). A site's number counts its element's sites in the structure's order.", "Spin–orbit coupling is left out, which can move the gradients at and beside Gd. In our tests it moved some heavy elements' by next to nothing, and Bi's in Bi₂Se₃ by over half.", "The gradient at Gd1, Gd2 and Gd3 is less sure than the known error says: in our tests on three metals, Gd's was 0.4 to 1.6 times the measured one.", "The gradients are those of the magnetic state, whose order, uneven filling of the orbitals or slight distortion can give a site a gradient or an asymmetry that the structure's symmetry forbids. Where it makes a site's atoms differ, the largest is given. An NQR line leaves out the hyperfine field of that order, which would split it.", "The remaining notes are on the crystal's structure and ground state.", "The gap in r²SCAN is typically 20 to 30% too narrow, by our tests.", "r²SCAN can choose the wrong magnetic order, or give one to a crystal that really has none."], "caution": "Some of these results are doubtful; see the notes after them.", "structure": {"cell": {"a": 3.983, "b": 7.609, "c": 11.186, "alpha": 91.25, "beta": 91.24, "gamma": 90.49}, "sites": [["Gd", "2i", 0.2262, 0.2379, 0.006], ["Gd", "2i", 0.2294, 0.6298, 0.6771], ["Gd", "2i", 0.2639, 0.1397, 0.6477], ["B", "2i", 0.3912, 0.5602, 0.1478], ["O", "2i", 0.2654, 0.6297, 0.0442], ["O", "2i", 0.2776, 0.4014, 0.1882], ["O", "2i", 0.3216, 0.3638, 0.802], ["S", "2i", 0.2367, 0.6264, 0.4176], ["S", "2i", 0.252, 0.9413, 0.8602], ["S", "2i", 0.2533, 0.1158, 0.395]], "relaxed_in": "r²SCAN", "starting_structure": "a measured one from the Crystallography Open Database"}, "values": {"sites": {"Gd1": {"Vzz_1e21_V_per_m2": -9.28, "asymmetry": 1.0, "isotope": "155Gd", "quadrupole_coupling_size_MHz": 285, "highest_NQR_line_MHz": 164}, "Gd2": {"Vzz_1e21_V_per_m2": 9.81, "asymmetry": 0.77, "isotope": "155Gd", "quadrupole_coupling_size_MHz": 301, "highest_NQR_line_MHz": 165}, "Gd3": {"Vzz_1e21_V_per_m2": -6.79, "asymmetry": 0.91, "isotope": "155Gd", "quadrupole_coupling_size_MHz": 208, "highest_NQR_line_MHz": 118}, "B": {"Vzz_1e21_V_per_m2": 2.73, "asymmetry": 0.03, "Vzz_axis": "at 87° to its shortest bond (to O)", "isotope": "11B", "quadrupole_coupling_size_MHz": 2.68, "highest_NQR_line_MHz": 1.34}, "O1": {"Vzz_1e21_V_per_m2": -4.92, "asymmetry": 0.82, "isotope": "17O", "quadrupole_coupling_size_MHz": 3.05, "highest_NQR_line_MHz": 0.831}, "O2": {"Vzz_1e21_V_per_m2": -4.25, "asymmetry": 1.0, "isotope": "17O", "quadrupole_coupling_size_MHz": 2.63, "highest_NQR_line_MHz": 0.697}, "O3": {"Vzz_1e21_V_per_m2": 4.19, "asymmetry": 0.59, "isotope": "17O", "quadrupole_coupling_size_MHz": 2.59, "highest_NQR_line_MHz": 0.734}, "S1": {"Vzz_1e21_V_per_m2": -1.93, "asymmetry": 0.53, "isotope": "33S", "quadrupole_coupling_size_MHz": 3.23, "highest_NQR_line_MHz": 1.69}, "S2": {"Vzz_1e21_V_per_m2": 1.46, "asymmetry": 0.75, "isotope": "33S", "quadrupole_coupling_size_MHz": 2.44, "highest_NQR_line_MHz": 1.33}, "S3": {"Vzz_1e21_V_per_m2": -3.04, "asymmetry": 0.39, "isotope": "33S", "quadrupole_coupling_size_MHz": 5.09, "highest_NQR_line_MHz": 2.61}}}, "ground_state": {"method": "r²SCAN", "program": "dft", "energy_above_hull_meV_per_atom": 0, "magnetic_order": "antiferromagnetic", "kind_of_order_is_decided_in_this_method": false}, "notes_on_the_results": {"notes": ["By Löwdin's projections, B's p orbital along the axis of Vzz holds 0.53 electrons, and the two across it 0.65 each on average. These counts move charge from anions to cations, so they compare only between sites with like neighbours, and to about 0.03 electron. In our tests an imbalance of under 0.2 electron followed the gradient poorly.", "Where the asymmetry is near 1, Vzz's sign and axis say little.", "The remaining notes are on the crystal's structure and ground state.", "The magnetic order is undecided, since the lowest states are too close to rank with confidence.", "The gap depends on the order: in r²SCAN and on the same k-points, another state, with a net moment of 7.0 μB per formula unit, has a gap that is 0.21 eV narrower."]}, "run_times": {"this_property": ["r²SCAN single point with electric field gradients (20 atoms, 120 k-points, spin-polarised): 2.2 min on 16 vCPUs (AMD EPYC).", "r²SCAN single point (20 atoms, 120 k-points, spin-polarised): 2.9 min on 16 vCPUs (AMD EPYC).", "Together these used 81 vCPU-minutes."]}}